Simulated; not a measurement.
{"property": "core-level binding energies and their shifts (XPS)", "surface": "hydroxylated monoclinic HfO₂(001), with 7.6 bridging OH per nm²", "species": "What this step leaves on the surface.", "step": "Co-reactant's ligand exchange, on hydroxylated monoclinic HfO₂(001), with 7.6 bridging OH per nm²: first HfCl₄ binds at O–H and loses Cl as HCl; and in this step H₂O replaces the grafted group's Cl with OH, releasing HCl", "equation": "O–HfCl₃* + H₂O → O–HfCl₂(OH)* + HCl", "notation": "A star marks what is bound to the surface. The atoms before a grafted atom count the surface's hydrogens that its ligands have taken, and it may be bonded to more.", "molecules": ["HfCl₄, hafnium tetrachloride", "H₂O, water", "HCl, hydrogen chloride"], "structure_from": "r²SCAN+rVV10 in our DFT code relaxed it, after a search with a learned potential. In that functional the step's energy is -0.10 eV, where a negative one is downhill. That doesn't show that the step occurs, and the product may have lower forms.", "series": ["Core levels after a step on several surfaces: first HfCl₄ binds at X–H and loses Cl as HCl; and in this step H₂O replaces the grafted group's Cl with OH, releasing HCl, changing the surface", "Core levels after a step on hydroxylated monoclinic HfO₂(001), with 7.6 bridging OH per nm²: first MCl₄ binds at O–H and loses Cl as HCl; and in this step H₂O replaces the grafted group's Cl with OH, releasing HCl, changing the central atom M", "Core levels after a step on hydroxylated monoclinic HfO₂(001), with 7.6 bridging OH per nm²: first HfL₄ binds at O–H and loses L as HL; and in this step H₂O replaces the grafted group's L with OH, releasing HL, changing the ligand L"], "slab": "The slab was cut from the bulk crystal, with 4 trilayers, of which the lowest is held. Water was split on it, at places that were sought with the learned potential PET-MAD and ranked in r²SCAN+rVV10. Its back has the same ending, which is held too. Here its cell has 73 O, 33 Hf, 16 H and 2 Cl in all, on 1.06 nm², which makes 0.95 of the added species per nm².", "definition": "A binding energy is the energy that takes one electron out of that atom's core shell, with the other electrons relaxed and the nuclei held, as in the main line of an X-ray photoelectron spectrum (XPS). It counts from the clean face's vacuum level, with the substrate's own lines held where they are on the clean face, as spectra are aligned in practice. A measured spectrum counts from the sample's Fermi level, and so lies several eV lower, so it's the distances between the lines here, the substrate's included, that compare with one. A shift is this line less the other, so that a positive one is a higher binding energy. Its initial-state part is the change in the depth of the shell's Kohn–Sham level without a hole, and its final-state part is the rest, which is negative where the hole is better screened. Satellites, multiplets and vibrations are left out.", "method": "Plane-wave PAW DFT in VASP 6.6.1, in r²SCAN, HSE06 and PBEsol, all on that one structure, with a cutoff of 450 eV, real-space projectors, Gaussian smearing of 0.05 eV, the Γ point, and the Coulomb kernel cut off across the vacuum. The PAW files are O, Hf_sv_GW, H and Cl_GW. Each energy is the difference of two self-consistent total energies, with and without the hole (ΔSCF). The hole is spherical and has no spin, and the rest of the core is frozen. The runs have no spin. The electron leaves the slab. Our own classical correction turns the thin slab, with a hole in every cell, into a thick solid with one hole. It treats the hole as a charge in a layered dielectric (after Komsa and Pasquarello, Phys. Rev. Lett. 110, 095505, 2013), whose permittivity is the slab's own answer to a field in r²SCAN. With a hole the bands' fillings are held, with few or no empty bands, so VASP's warnings of too few bands and of their order are expected. The energy is minimised until a step gains under 3 meV, or for at most 16 steps (twice, if those still gain over 30), in PBEsol from the ground state's orbitals, and then in each other functional from the last one's. That aims at the state which grows out of the ground state, though where the hole pulls an empty level down, electrons can drift into it. Charges are Bader's, from critic2, and count the hole's own. They're only a rough guide to a shift, since a hole makes its atom's basin swell, and the border between two atoms of one element moves easily. So a species' gain of Bader electrons overstates what the hole draws from the slab, most of all where its atom is bonded to the surface. A bond here is a distance within about 0.4 Å of the sum of two covalent radii.", "scale": "The calculation gives only differences, so each functional is made to match one measured line of each element, which no shift depends on: Hf 4f7/2 at 14.2 eV from the Fermi level in hafnium (as given by the X-Ray Data Booklet), with HSE06 made to match r²SCAN on HfCl4 gas instead; O 1s at 539.9 eV in H2O gas (as given by Ozaki et al., 2016); Cl 2p3/2 at 207.39 eV in HCl gas (as given by Beach, 1985). ", "known_errors": "Our lab check was on OH, water and small molecules on oxides, half of them on TiO₂. r²SCAN missed 14 measured shifts between two lines of one element in one sample by 0.30 eV on average, or 11% of their mean size (HSE06 by 0.31 eV and PBEsol by 0.29 eV), and by 1.1 at most, and had the right sign in 14 of the 14 of 0.2 eV or more. It missed 4 distances between lines of unlike elements by 0.34 eV on average, or 0.16% (HSE06 by 0.26 eV and PBEsol by 0.53 eV), and by 0.5 at most. That met our own marks. It had no case like this one, with such a species on this sort of substrate, so these values' errors may be larger. A transition metal's own line in a compound is less sure: r²SCAN missed 6 measured shifts of Ti, Cr, Fe and Co between gases by 0.45 eV on average, or 18% (HSE06 by 0.30 eV). The scale of Hf is set in a metallic crystal, and carries over to other materials less well. On such scales r²SCAN's binding energies of gases were off from measurements by -0.1 to +0.1 eV for Sn, -1.2 to -0.3 eV for Ti, -1.1 to -0.3 eV for Cr, +0.3 to +0.4 eV for Fe and +0.2 to +0.9 eV for Co (at most 0.3%), and no other element was tested. A distance between such a line and another element's has that error too, and shifts between like compounds should be surer. On the molecules by which we chose the PAW files, r²SCAN's shifts differed on average from those of all-electron PySCF, whose whole core relaxes, by 0.04 eV for Hf (2%; 3 molecules; 0.25 eV in the final-state part alone), 0.03 eV for O (2%; 8 molecules; 0.05 eV in the final-state part alone) and 0.09 eV for Cl (3%; 7 molecules; 0.03 eV in the final-state part alone). In tests on a few insulators and semiconductors, a line moved by 0.03 eV on average and 0.16 at most with the holes twice as far apart, at the same coverage (21 holes, in PBEsol); by 0.03 eV on average and 0.10 at most with a thicker slab (9 holes, in PBEsol); by 0.01 eV on average and 0.08 at most with a finer k-mesh (15 holes, in PBEsol); by 0.03 eV on average and 0.13 at most with a cutoff of 600 eV and exact projectors (9 holes, in r²SCAN). Between our thin slabs of one compound, the distance of the substrate's own lines from each other varies by up to about 0.4 eV (0.7 in SrTiO₃). No shift of a surface species from a free molecule was checked against measurements, and such a one also has the error of the face's vacuum level. The lines are for this coverage, and include the field of the species in the other cells. In three PBEsol tests outside metals, a quarter of the coverage moved a line by 0.14 to 0.37 eV, or 14 to 27% of the species' change to the vacuum level. A line also depends on its structure: bonds 0.02 Å shorter moved one molecule's Hf 4f by 0.22 eV.", "not_calculated": "The lines of 1 further sort of atom in or beside the species.", "substrate": {"about": "Its own lines are of a hole on one atom near the clean slab's middle, which is only 5 Å under its outermost atoms, moved by their initial-state shifts to the mean of that element's atoms there.", "binding_energy_eV": {"Hf 4f7/2": {"r²SCAN": 21.39, "HSE06": 21.39, "PBEsol": 21.0}, "O 1s": {"r²SCAN": 535.3, "HSE06": 535.31, "PBEsol": 535.4}}, "standard_deviation_of_those_atoms'_levels_in_r²SCAN_eV": {"Hf": 0.03, "O": 0.16}, "electronic_permittivity_in_the_slab's_middle_in_r²SCAN": 4.3, "change_of_the_vacuum_level_from_the_clean_face's_in_r²SCAN_eV": 0.64}, "lines": [{"line": "Hf 4f7/2", "atom": "Hf1", "which_is": "Hf in Cl2HHfO, bonded to O and 2 Cl, and to 3 O of the surface", "atoms_like_it_with_itself": 1, "bond_lengths_ang": {"O": [2.04], "Cl": [2.39, 2.43], "surface O": [2.07, 2.12, 2.14]}, "height_over_the_clean_face's_outermost_heavy_atom_ang": 1.0, "binding_energy_eV": {"r²SCAN": 21.89, "HSE06": 21.91, "PBEsol": 21.46}, "shifts": [{"from": "the substrate's own line", "eV": {"r²SCAN": 0.5, "HSE06": 0.52, "PBEsol": 0.46}, "initial-state_part_in_r²SCAN_eV": 0.21, "final-state_part_in_r²SCAN_eV": 0.29}, {"from": "free HfCl4's Hf bonded to 4 Cl", "eV": {"r²SCAN": -2.38, "HSE06": -2.36, "PBEsol": -2.43}, "initial-state_part_in_r²SCAN_eV": -1.35, "final-state_part_in_r²SCAN_eV": -1.03}], "in_r²SCAN": {"bader_charge_without_and_with_the_hole_e": [2.58, 2.68], "species'_gain_of_bader_electrons_with_the_hole": 0.42, "correction_for_the_hole's_images_already_included_eV": 3.35}}, {"line": "O 1s", "atom": "O2", "which_is": "O in Cl2HHfO, bonded to H and Hf, and to Hf of the surface", "atoms_like_it_with_itself": 1, "bond_lengths_ang": {"H": [0.96], "Hf": [2.04], "surface Hf": [2.19]}, "height_over_the_clean_face's_outermost_heavy_atom_ang": 0.8, "binding_energy_eV": {"r²SCAN": 537.23, "HSE06": 537.25, "PBEsol": 537.2}, "shifts": [{"from": "the substrate's own line", "eV": {"r²SCAN": 1.93, "HSE06": 1.93, "PBEsol": 1.79}, "initial-state_part_in_r²SCAN_eV": 0.73, "final-state_part_in_r²SCAN_eV": 1.2}, {"from": "free H2O's O bonded to 2 H", "eV": {"r²SCAN": -2.67, "HSE06": -2.65, "PBEsol": -2.7}, "initial-state_part_in_r²SCAN_eV": 0.44, "final-state_part_in_r²SCAN_eV": -3.11}], "in_r²SCAN": {"bader_charge_without_and_with_the_hole_e": [-1.31, -0.84], "species'_gain_of_bader_electrons_with_the_hole": 0.22, "correction_for_the_hole's_images_already_included_eV": 3.3}}, {"line": "Cl 2p3/2", "atom": "Cl3", "which_is": "Cl in Cl2HHfO, bonded to Hf", "atoms_like_it_with_itself": 2, "bond_lengths_ang": {"Hf": [2.43]}, "height_over_the_clean_face's_outermost_heavy_atom_ang": 2.1, "binding_energy_eV": {"r²SCAN": 203.4, "HSE06": 203.42, "PBEsol": 203.41}, "shifts": [{"from": "free HfCl4's Cl bonded to Hf", "eV": {"r²SCAN": -2.73, "HSE06": -2.72, "PBEsol": -2.73}, "initial-state_part_in_r²SCAN_eV": -1.67, "final-state_part_in_r²SCAN_eV": -1.06}], "in_r²SCAN": {"bader_charge_without_and_with_the_hole_e": [-0.69, 0.06], "species'_gain_of_bader_electrons_with_the_hole": 0.19, "range_of_the_like_atoms'_initial-state_shifts_from_this_one_eV": [0.0, 0.07], "correction_for_the_hole's_images_already_included_eV": 3.49}}, {"line": "O 1s", "atom": "O4", "which_is": "surface O bonded to H and 2 Hf, and to Hf of the species", "atoms_like_it_with_itself": 1, "bond_lengths_ang": {"H": [0.97], "Hf": [2.2, 2.46], "species Hf": [2.14]}, "height_over_the_clean_face's_outermost_heavy_atom_ang": 0.2, "binding_energy_eV": {"r²SCAN": 537.29, "HSE06": 537.31, "PBEsol": 537.25}, "shifts": [{"from": "the substrate's own line", "eV": {"r²SCAN": 1.98, "HSE06": 2.0, "PBEsol": 1.85}, "initial-state_part_in_r²SCAN_eV": 1.05, "final-state_part_in_r²SCAN_eV": 0.93}], "in_r²SCAN": {"bader_charge_without_and_with_the_hole_e": [-1.36, -0.87], "correction_for_the_hole's_images_already_included_eV": 3.19}}, {"line": "Hf 4f7/2", "atom": "Hf5", "which_is": "surface Hf bonded to 6 O, and to O of the species", "atoms_like_it_with_itself": 1, "bond_lengths_ang": {"O": [2.06, 2.09, 2.11, 2.12, 2.16, 2.28], "species O": [2.19]}, "height_over_the_clean_face's_outermost_heavy_atom_ang": -1.1, "binding_energy_eV": {"r²SCAN": 21.65, "HSE06": 21.67, "PBEsol": 21.23}, "shifts": [{"from": "the substrate's own line", "eV": {"r²SCAN": 0.26, "HSE06": 0.28, "PBEsol": 0.23}, "initial-state_part_in_r²SCAN_eV": 0.07, "final-state_part_in_r²SCAN_eV": 0.19}], "in_r²SCAN": {"bader_charge_without_and_with_the_hole_e": [2.68, 2.83], "correction_for_the_hole's_images_already_included_eV": 3.05}}, {"line": "O 1s", "atom": "O6", "which_is": "surface O bonded to H and 2 Hf", "atoms_like_it_with_itself": 1, "bond_lengths_ang": {"H": [0.99], "Hf": [2.11, 2.16]}, "hydrogen_bonds": ["donated to O, 1.74 Å from the H"], "height_over_the_clean_face's_outermost_heavy_atom_ang": -0.2, "binding_energy_eV": {"r²SCAN": 536.26, "HSE06": 536.28, "PBEsol": 536.26}, "shifts": [{"from": "the substrate's own line", "eV": {"r²SCAN": 0.96, "HSE06": 0.97, "PBEsol": 0.86}, "initial-state_part_in_r²SCAN_eV": 0.14, "final-state_part_in_r²SCAN_eV": 0.82}], "in_r²SCAN": {"bader_charge_without_and_with_the_hole_e": [-1.33, -0.82], "correction_for_the_hole's_images_already_included_eV": 3.08}}, {"line": "O 1s", "atom": "O7", "which_is": "surface O bonded to 2 Hf, and to Hf of the species", "atoms_like_it_with_itself": 2, "bond_lengths_ang": {"Hf": [2.06, 2.09], "species Hf": [2.12]}, "height_over_the_clean_face's_outermost_heavy_atom_ang": -0.8, "binding_energy_eV": {"r²SCAN": 535.11, "HSE06": 535.12, "PBEsol": 535.2}, "shifts": [{"from": "the substrate's own line", "eV": {"r²SCAN": -0.19, "HSE06": -0.19, "PBEsol": -0.2}, "initial-state_part_in_r²SCAN_eV": -0.31, "final-state_part_in_r²SCAN_eV": 0.12}], "in_r²SCAN": {"bader_charge_without_and_with_the_hole_e": [-1.3, -0.79], "range_of_the_like_atoms'_initial-state_shifts_from_this_one_eV": [0.0, 0.23], "correction_for_the_hole's_images_already_included_eV": 3.12}}], "agreement_of_the_functionals": {"shifts_whose_sign_they_agree_on": 9, "shifts_whose_sign_they_disagree_on": 0, "their_mean_span": "0.07 eV, or 5% of the shifts' mean size"}, "clean_face's_top_atoms'_binding_energies_in_r²SCAN_eV": ["O bonded to H and 2 Hf, 0.0 Å deep: 536.45", "Hf bonded to 6 O, 1.2 Å deep: 21.38", "Hf bonded to 7 O, 1.5 Å deep: 21.54", "O bonded to 2 Hf, 0.3 Å deep: 534.67", "O bonded to 3 Hf, 1.7 Å deep: 535.20", "O bonded to 4 Hf, 2.8 Å deep: 535.68", "O bonded to H and 2 Hf, 0.7 Å deep: 536.60"], "structure": {"about": "In Å, with z along the outward normal. The atoms with lines are numbered, and the rest of the species and the slab's nearest atoms follow.", "cell_ang": [[10.179, 0.0, 0.0], [0.0, 10.368, 0.0], [0.0, 0.0, 24.0]], "atoms": ["Hf1 0.00 0.00 0.00", "O2 -1.80 0.94 -0.19", "Cl3 -0.76 -2.03 1.10", "O4 1.60 -1.16 -0.82", "Hf5 -2.60 0.27 -2.12", "O6 -4.31 1.27 -1.25", "O7 -0.81 -0.77 -1.80", "Cl 0.79 1.18 1.92", "H -2.37 1.39 0.43", "H 1.95 -1.99 -0.46", "H -4.96 0.52 -1.23", "O -1.40 1.80 -2.82", "Hf 0.28 -2.36 -2.52", "O 1.05 1.27 -1.26", "Hf -4.80 2.86 -2.55", "O -3.49 -1.30 -1.01", "O -3.22 -1.16 -3.55", "Hf 2.55 0.20 -2.25", "O -3.72 1.35 -3.78", "O 1.18 -3.71 -1.30", "O -3.46 3.78 -1.14", "O 4.21 -0.77 -1.80", "H -3.03 -1.82 -0.35", "O 1.85 -1.21 -3.54", "O -6.55 1.85 -2.78", "O -0.45 -1.66 -4.45", "H -3.72 3.83 -0.22", "O -1.41 -3.41 -2.80", "H 1.84 3.42 -0.29", "Hf -4.77 -2.29 -2.45", "Hf -2.15 2.44 -4.75", "Hf -4.35 -0.17 -5.17"]}, "run_times": ["the ground state of a slab in VASP, in PBEsol and then r²SCAN and then HSE06, with its answer to a field (124 atoms): 1,840 s on 16 vCPUs (AMD EPYC).", "a core hole of a slab in VASP, in PBEsol and then r²SCAN and then HSE06, 7 runs (124 atoms): 1,153 to 2,043 s each on 16 vCPUs (AMD EPYC, Intel Xeon)."]}